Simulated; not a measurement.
{"formula": "RhCu2Zn6", "space_group": "C2/m", "property": "relaxed structure and formation energy", "method": {"name": "r²SCAN", "program": "dft", "known_error": "On alloys and other crystals with few anions or none in our tests, it missed measured formation enthalpies by 0.05 eV per atom and volumes by 1.5% on average. Its competing phases and elements may have used any of our builds. Put on one zero, their energies agreed within 0.13 meV per atom in nine of ten, but about one magnetic run in fifty ended in another state."}, "notes": ["A learned potential took the relaxation's first steps, and DFT finished it. No distortion of lower symmetry was looked for, except any that an order of spins or orbitals brings, so the crystal may be unstable against one.", "The hull is built from a list of measured and predicted phases of these elements, in the same method. Most of those were relaxed by a learned potential and then loosely by DFT, which in a few left the potential's cell as it was.", "In our tests the cohesive energies of 22 transition metals missed by 0.4 eV per atom on average, and a compound carries its elements' errors in proportion.", "The states at the Fermi level are averaged over about 0.1 eV.", "A label such as Zn1 counts that element's sites, in the structure's order.", "The formation energy is relative to fcc Rh, fcc Cu and hcp Zn.", "Our list of phases has no other structure of this formula, so none was compared."], "structure": {"cell": {"a": 8.269, "b": 3.785, "c": 7.947, "beta": 107.75}, "sites": [["Rh", "2a", 0, 0, 0], ["Cu", "4i", 0.323, 0, 0.773], ["Zn", "4i", 0.0057, 0, 0.3274], ["Zn", "4i", 0.333, 0, 0.4409], ["Zn", "4i", 0.3375, 0, 0.1054]], "relaxed_in": "r²SCAN", "before_relaxation": {"source": "a calculated one from the Alexandria database", "space_group": "C2/m", "cell": {"a": 8.37, "b": 3.827, "c": 8.137, "beta": 107.45}, "sites": [["Rh", "2a", 0, 0, 0], ["Cu", "4i", 0.3235, 0, 0.7734], ["Zn", "4i", 0.0049, 0, 0.3252], ["Zn", "4i", 0.3333, 0, 0.4415], ["Zn", "4i", 0.337, 0, 0.1047]]}}, "values": {"formation_energy_eV_per_atom": -0.162, "energy_above_hull_meV_per_atom": 78, "cohesive_energy_eV_per_atom": 2.61, "band_gap_eV": 0.0, "states_at_fermi_level_per_eV_per_atom": 0.26, "unenhanced_sommerfeld_coefficient_mJ_per_K2_per_mol_of_atoms": 0.61, "density_g_per_cm3": 8.72, "volume_Å3_per_atom": 13.16, "magnetic_order": "none", "dimensions_of_bonding": 3, "is_polar": false, "nearest_neighbours_Å": {"Zn–Zn": 2.58, "Cu–Zn": 2.59, "Rh–Zn": 2.59}, "neighbours": {"Rh": "8 Zn (2 at 2.59, 4 at 2.60 and 2 at 2.66 Å) and 4 Cu at 2.71 Å [cuboctahedron]", "Cu": "10 Zn at 2.59 to 2.68 Å and 2 Rh at 2.71 Å [cuboctahedron]", "Zn1": "8 Zn at 2.58 to 2.77 Å, 1 Rh at 2.59 Å and 3 Cu (1 at 2.59 and 2 at 2.63 Å) [cuboctahedron]", "Zn2": "9 Zn at 2.58 to 2.69 Å and 3 Cu (2 at 2.61 and 1 at 2.67 Å) [cuboctahedron]", "Zn3": "3 Rh (2 at 2.60 and 1 at 2.66 Å), 4 Cu (1 at 2.61, 2 at 2.66 and 1 at 2.68 Å) and 5 Zn (2 at 2.65, 2 at 2.67 and 1 at 2.68 Å) [cuboctahedron]"}, "shortest_distances_of_other_pairs_Å": {"Rh–Rh": 3.79, "Cu–Cu": 3.79}, "lowest_mixture_of_other_formulas": [{"formula": "Cu5Zn8", "space_group": "I-43m", "share_of_atoms": 0.556, "formation_energy_eV_per_atom": -0.126, "structure_is_from": "the Materials Project"}, {"formula": "RhZn3", "space_group": "I4/mmm", "share_of_atoms": 0.41, "formation_energy_eV_per_atom": -0.386, "structure_is_from": "Alexandria"}, {"formula": "RhCuZn2", "space_group": "P4/mmm", "share_of_atoms": 0.034, "formation_energy_eV_per_atom": -0.36, "structure_is_from": "OQMD"}], "energy_above_that_mixture_meV_per_atom": 78}, "notes_on_the_results": {"notes": ["No lower state came from starting with parallel or opposed spins."]}, "run_times": {"relaxation_and_ground_state": ["The learned potential PET-MAD, first guess at the structure, which DFT may not use (9 atoms): 16 s on 4 vCPUs (AMD EPYC).", "r²SCAN single point, 5 runs (9 atoms): from 12 s (288 k-points, light settings) to 13 s (300 k-points, light settings) on 4 vCPUs (AMD EPYC), summing to 62 s.", "r²SCAN single point, 9 runs: from 7 s (9 atoms, 288 k-points, spin-polarised, light settings) to 25 s (18 atoms, 144 k-points, spin-polarised, light settings) on 16 vCPUs (AMD EPYC), summing to 2.1 min.", "r²SCAN relaxation, 2 runs (9 atoms): 12 s (300 k-points, 5 steps) and 15 s (768 k-points, 4 steps) on 16 vCPUs (AMD EPYC).", "r²SCAN single point with band energies (9 atoms, 384 k-points, bands at 546 k-points): 14 s on 16 vCPUs (AMD EPYC).", "Together these used 50 vCPU-minutes."]}}